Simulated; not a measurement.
{"formula": "RbLi2Ga2(BO3)3", "space_group": "P2/c", "property": "refractive index and optical absorption", "method": {"name": "r²SCAN by independent particles, moved to HSE06's gap, without excitons, local fields, phonons or spin–orbit coupling", "program": "dft", "known_error": "In our tests on 54 crystals with direct gaps over 1.2 eV, it missed the refractive index measured below the gap by 3% on average, while Abbe numbers were about a quarter too high, and absorption near the edge was often only half the measured."}, "notes": ["The remaining notes are on the crystal's structure and ground state.", "The gap in r²SCAN is typically 20 to 30% too narrow, by our tests."], "values": {"refractive_index_at_long_wavelengths": 1.61, "electronic_permittivity": 2.58, "refractive_index_at_589_nm": 1.62, "refractive_index_at_589_nm_by_polarisation": {"at 42° from a": 1.57, "along b": 1.64, "at 44° from c": 1.64}, "birefringence_at_long_wavelengths": 0.07, "birefringence_at_589_nm": 0.072, "abbe_number": 68, "onset_of_direct_absorption_at_1_per_μm_eV": 6.6, "onset_above_band_gap_eV": 0.78, "onset_of_direct_absorption_at_10_per_μm_eV": 7.67, "direct_absorption_at_589_nm_per_μm": 0, "efficiency_of_an_ideal_solar_cell_0.5_μm_thick_by_direct_absorption_percent": 0.0}, "structure": {"cell": {"a": 6.277, "b": 4.957, "c": 12.746, "beta": 91.27}, "sites": [["Rb", "2e", 0, 0.2066, 0.25], ["Li", "4g", 0.4962, 0.1713, 0.3656], ["Ga", "4g", 0.2348, 0.3166, 0.5643], ["B", "2f", 0.5, 0.6658, 0.25], ["B", "4g", 0.195, 0.184, 0.9587], ["O", "2f", 0.5, 0.3971, 0.25], ["O", "4g", 0.0447, 0.3007, 0.8938], ["O", "4g", 0.242, 0.0883, 0.4495], ["O", "4g", 0.3022, 0.331, 0.0349], ["O", "4g", 0.4007, 0.179, 0.6712]], "relaxed_in": "r²SCAN", "starting_structure": "a measured one from the Crystallography Open Database"}, "ground_state": {"method": "r²SCAN", "program": "dft", "energy_above_hull_meV_per_atom": 4, "magnetic_order": "none"}, "notes_on_the_results": {"notes": ["Every transition is moved up by 1.23 eV, which makes the least direct gap 5.93 eV, as in HSE06. The band gap in HSE06 is 5.82 eV, and without phonons nothing is absorbed between the two.", "The transition across r²SCAN's least direct gap, at Γ, is weak: its Kane energy 2|p|²/m is 0.23 eV, as a mean over polarisations. That is summed over the 2 transitions within about 0.03 eV of the lowest. The first transition at that point whose mean Kane energy is 1 eV or more lies 0.88 eV higher.", "Direct absorption that is under 1 per μm, but can still matter in a thick piece, begins at the least direct gap of 5.93 eV.", "Some polarisation reaches 1 per μm at 6.15 eV, and at 7.17 eV all of them do, a spread of 1.02 eV. The first polarisation lies at 45° from c and the last at 38° from a, 84° apart.", "Up to 13 eV, the mean ε₂, smoothed, has a peak of 3.1 at 10.4 eV.", "The onsets share the error of HSE06's gap. In our tests on crystals other than halides to which it gave 4 to 6 eV, HSE06 missed 14 measured band gaps by 0.4 eV on average, nearly always too narrow, and 28 edges of absorption by as much, either way."]}, "run_times": {"this_property": ["HSE06 single point with band energies (34 atoms, 18 k-points, bands at 7 k-points): 47 s on 16 vCPUs (AMD EPYC).", "r²SCAN single point with independent-particle optics, 2 runs (34 atoms, 48 k-points): 15 s (1 k-point for the optics, 60 empty bands) and 4.0 min (91 empty bands) on 16 vCPUs (AMD EPYC).", "Together these used 80 vCPU-minutes."]}}